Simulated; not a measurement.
{"formula": "TlSn2VF8", "space_group": "P-1", "property": "effective masses", "method": {"name": "r²SCAN+U without spin–orbit coupling or phonons, as the bare bands' conductivity masses, averaged over each edge's carriers at 300 K", "program": "The DFT code and BoltzTraP2 26.3.1"}, "notes": ["A carrier's mass is the harmonic mean over directions.", "The distance to the next band is the least at one k-point, among the states within 0.1 eV of the edge.", "A density-of-states mass is that of one band with both spins which would hold as many carriers.", "The moments are held in their order, which a real crystal may have lost at 300 K. Another order, even of nearly the same energy, can halve or double a heavy mass.", "These masses can depend strongly on the U, and with the same U two codes differed by a quarter in one of our tests. Real carriers in such a crystal may hop as small polarons, which are left out.", "Coordinates of k are in the reciprocal axes of the conventional cell.", "The remaining notes are on the crystal's structure and ground state.", "In our tests on five chlorides and bromides, the gap in r²SCAN with a U was up to 1.5 eV too narrow. We have tested no fluoride, whose gap may be several eV too narrow.", "r²SCAN+U can choose the wrong magnetic order, or give one to a crystal that really has none."], "caution": "Some of these results are doubtful; see the notes after them.", "values": {"electron_mass_mₑ": 12, "electron_masses_by_direction_mₑ": {"at 5° from the normal to the ab plane": 4.8, "at 8° from [1−10]": 46, "at 9° from [110]": 49}, "electron_density_of_states_mass_mₑ": 6.9, "effective_density_of_conduction_states_at_300_K_per_cm3": 4.5e+20, "conduction_bottom_at": "zone-boundary point k = (0, 0, 0.5)", "distance_to_the_next_conduction_band_of_its_spin_eV": 0.56, "distance_to_the_conduction_bottom_of_the_other_spin_eV": 0.73, "hole_mass_mₑ": 5.6, "hole_masses_by_direction_mₑ": {"at 30° from [11−1]": 3.1, "at 26° from [101]": 6.5, "at 8° from [1−1−1]": 16}, "hole_density_of_states_mass_mₑ": 3.9, "effective_density_of_valence_states_at_300_K_per_cm3": 2e+20, "valence_top_at": "zone-boundary point k = (0, 0.5, 0)", "distance_to_the_next_valence_band_of_its_spin_eV": 0.09, "distance_to_the_valence_top_of_the_other_spin_eV": 0.47}, "structure": {"cell": {"a": 4.818, "b": 5.044, "c": 8.198, "alpha": 81.06, "beta": 87.14, "gamma": 91.22}, "sites": [["Tl", "1a", 0, 0, 0], ["Sn", "2i", 0.4707, 0.4514, 0.7393], ["V", "1b", 0, 0, 0.5], ["F", "2i", 0.1925, 0.8407, 0.3309], ["F", "2i", 0.2425, 0.8449, 0.6668], ["F", "2i", 0.2702, 0.3226, 0.453], ["F", "2i", 0.2478, 0.4242, 0.1083]], "relaxed_in": "r²SCAN+U (U = 1 eV on V)", "starting_structure": "a calculated one from the Alexandria database"}, "ground_state": {"method": "r²SCAN+U", "program": "dft", "energy_above_hull_meV_per_atom": 46, "magnetic_order": "ferromagnetic", "kind_of_order_is_decided_in_this_method": false}, "notes_on_the_results": {"notes": ["The gap of these bands, 1.72 eV, is well under HSE06's, 3.20, but HSE06 can overstate the gaps of such compounds, so either may be the nearer.", "The remaining notes are on the crystal's structure and ground state.", "Started from a learned potential's guess instead, DFT relaxes the crystal into another form, with space group P-1 and 16.89 Å³ per atom, which is 23 meV per atom lower, and which the energy above the hull doesn't count.", "The magnetic order is undecided, since the lowest states are too close to rank with confidence.", "The gap depends on the order: in r²SCAN+U and on the same k-points, another state, with opposed spins and no net moment, has a gap that is 0.10 eV wider."], "on_the_method": {"known_error": "We have no test on magnets or on bands as narrow as its electrons' and holes', whose masses depend strongly on the functional and the U, and whose real carriers often hop as small polarons."}}, "run_times": {"this_property": ["r²SCAN+U single point with band energies, 6 runs (12 atoms, 224 k-points, spin-polarised): from 15 s (bands at 142 k-points) to 43 s (bands at 320 k-points) on 16 vCPUs, summing to 3.0 min.", "BoltzTraP2, band interpolation and Boltzmann transport (12 atoms, 5 bands, 420 irreducible k-points): 8 s on 4 vCPUs (Intel Xeon).", "Together these used 49 vCPU-minutes."]}}